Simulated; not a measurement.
{"formula": "LaF3", "space_group": "P6_3/mmc", "property": "band gap", "method": {"name": "HSE06, without phonons or spin–orbit coupling, but for the values that name the coupling", "program": "dft"}, "notes": ["HSE06's band edges were sought on its k-mesh, at points where the ground state's bands lie at or near their edges, and where its own levels pointed to a narrower gap. So a place that symmetry doesn't fix is usually taken from those bands, and is only rough.", "Coordinates of k are in the reciprocal axes of the conventional cell.", "The remaining notes are on the crystal's structure and ground state.", "A real form can lie above another if it is made at high pressure or temperature. DFT can also misrank two forms, as r²SCAN puts rutile above anatase, and hcp Co above bcc."], "caution": "The crystal's structure or ground state is in some doubt; see the notes after the results.", "values": {"band_gap_eV": 9.46, "gap_type": "indirect, but nearly direct", "valence_top_at": "Γ", "conduction_bottom_at": "near k = (0.4, 0.2, 0.33)", "least_direct_gap_eV": 9.48, "least_direct_gap_at": "Γ", "band_gap_with_spin_orbit_eV": 9.37}, "measured": ["Measured on LaF3 (P-3c1): band gap 9.7 eV.", "Measured on LaF3 (P-3c1): optical gap 10.1 eV (295 K, synchrotron VUV absorption edge)."], "structure": {"cell": {"a": 4.159, "c": 7.341}, "sites": [["La", "2c", "1/3", "2/3", 0.25], ["F", "2b", 0, 0, 0.25], ["F", "4f", "1/3", "2/3", 0.58]], "relaxed_in": "r²SCAN", "starting_structure": "a calculated one from the Open Quantum Materials Database"}, "ground_state": {"method": "r²SCAN", "program": "dft", "energy_above_hull_meV_per_atom": 19, "band_gap_eV": 6.76, "magnetic_order": "none"}, "notes_on_the_results": {"notes": ["The gap with spin–orbit coupling is HSE06's, less the 0.09 eV that the coupling takes from the gap in r²SCAN on this structure.", "The remaining notes are on the crystal's structure and ground state.", "The crystal's relaxation began in space group Cmcm with 8 atoms in the primitive cell, and ended within 0.03 Å of the higher symmetry of space group P6_3/mmc.", "The crystal lies 19 meV per atom above another structure of this formula, a measured one (COD 9017319) in space group P-3c1."], "on_the_method": {"known_error": "In our tests on 19 halides to which it gave over 6 eV, HSE06 was 2 eV narrower than the measured gap on average."}}, "run_times": {"this_property": ["HSE06 single point with band energies (8 atoms, 75 k-points, bands at 8 k-points): 42 s on 16 vCPUs (Intel Xeon).", "r²SCAN+SOC single point with band energies (8 atoms, 108 k-points, with a search for the band edges over many further k-points): 7 s on 16 vCPUs (Intel Xeon).", "Together these used 13 vCPU-minutes.", "Of these, the runs added for a study of the band edges with spin–orbit coupling (methods run: r²SCAN+SOC) used 1.9 vCPU-minutes.", "A calculation may also rest on runs that weren't added for it."]}}